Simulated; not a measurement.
{"formula": "NaH", "space_group": "Fm-3m", "property": "relaxed structure and ground state", "method": {"name": "vdW-DF3-opt2", "program": "VASP 6.6.1", "in_general": "The crystal is relaxed with density functional theory in VASP, a plane-wave PAW code, using vdW-DF3-opt2, a nonlocal van der Waals functional, with spin. DFT starts from a learned potential's guess (PET-MAD or PET-OMat) where that lies near the starting structure, and from the starting structure too where the guess goes far. A few collinear magnetic orders are tried wherever a moment survives, and the relaxation keeps the starting symmetry unless such an order lowers it. All this is at 0 K, for perfectly ordered crystals, without zero-point energy, spin–orbit coupling or a Hubbard U. VASP gives the energies, forces and stresses, and our own optimiser moves the atoms and the cell, with the stress corrected for the finite cutoff."}, "structure": {"cell": {"a": 4.789}, "sites": [["Na", "4a", 0, 0, 0], ["H", "4b", 0.5, 0.5, 0.5]], "relaxed_in": "vdW-DF3-opt2", "starting_structure": "a measured one from the Crystallography Open Database", "before_relaxation": {"space_group": "Fm-3m", "cell": {"a": 4.88}, "sites": [["Na", "4a", 0, 0, 0], ["H", "4b", 0.5, 0.5, 0.5]]}}, "values": {"volume_Å3_per_atom": 13.73, "density_g_per_cm3": 1.45, "formation_energy_eV_per_atom": -0.271, "band_gap_eV": 3.83, "least_direct_gap_eV": 4.69, "magnetic_order": "none"}, "measured": ["Measured at an unlisted temperature: a = 4.880 Å (Wyckoff, Crystal Structures, volume 1, 1963; COD 9008680). The relaxed volume is 5.5% smaller."], "notes_on_the_results": {"notes": ["Relaxed NaH: space group Fm-3m, 2 atoms in the primitive cell, 13.73 Å³ per atom, 1.45 g/cm³", "Neighbours: Na has 6 H at 2.39 Å [NaH₆ octahedron]. H has 6 Na at 2.39 Å. The shortest Na–Na distance is 3.39 Å.", "Formation energy: −0.271 eV per atom, from bcc Na (space group Im-3m) and H₂ molecules.", "Magnetism: no moments survive from a start with parallel spins.", "Band gap (vdW-DF3-opt2): 3.83 eV, indirect, from W to L. The least direct gap is 4.69 eV, at L."]}, "run_times": {"this_calculation": ["VASP, vdW-DF3-opt2 single point, 2 runs (2 atoms): 6 s (6×6×6 k-mesh, spin-polarised, light settings) and 9 s (9×9×9 k-mesh) on 16 vCPUs (Intel Xeon).", "The learned potential PET-OMat, finite-difference Hessian to precondition DFT's relaxation (2 atoms): 9 s on 4 vCPUs (AMD EPYC).", "VASP, vdW-DF3-opt2 relaxation (2 atoms, 6×6×6 k-mesh, 3 steps): 13 s on 16 vCPUs (Intel Xeon).", "VASP, vdW-DF3-opt2 single point with band energies (2 atoms, 7×7×7 k-mesh, bands at 80 k-points): 11 s on 16 vCPUs (AMD EPYC).", "Together these used 11 vCPU-minutes."]}}